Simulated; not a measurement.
{"formula": "BiGaO2S", "space_group": "P4mm", "property": "refractive index and optical absorption", "method": {"name": "r²SCAN by independent particles, moved to HSE06's gap, without excitons, local fields, phonons or spin–orbit coupling", "program": "dft", "known_error": "In our tests on 54 crystals with direct gaps over 1.2 eV, it missed the refractive index measured below the gap by 3% on average, while Abbe numbers were about a quarter too high, and absorption near the edge was often only half the measured."}, "notes": ["If p, d or f levels of Bi form a band edge, spin–orbit coupling mixes them, which can brighten a weak or forbidden transition, though not one that parity forbids, and can shrink the spread between polarisations.", "The onsets share the error of HSE06's gap. In our tests on 150 semiconductors to which it gave 1 to 4 eV, HSE06 missed the measured gap by 0.3 eV on average, and was up to about 1 eV too narrow in ionic ones."], "caution": "Some of these results are doubtful; see the notes after them.", "structure": {"cell": {"a": 3.781, "c": 5.647}, "sites": [["Bi", "1a", 0, 0, 0], ["Ga", "1b", 0.5, 0.5, 0.3658], ["O", "2c", 0.5, 0, 0.246], ["S", "1b", 0.5, 0.5, 0.7605]], "relaxed_in": "r²SCAN", "starting_structure": "a calculated one from the Open Quantum Materials Database"}, "values": {"refractive_index_at_long_wavelengths": 2.47, "electronic_permittivity": 6.12, "refractive_index_at_589_nm": 2.59, "refractive_index_at_589_nm_by_polarisation": {"across c": 2.65, "along c": 2.48}, "birefringence_at_long_wavelengths": 0.126, "birefringence_at_589_nm": 0.162, "abbe_number": null, "onset_of_direct_absorption_at_1_per_μm_eV": 3.71, "onset_above_band_gap_eV": 1.3, "onset_of_direct_absorption_at_10_per_μm_eV": 4.23, "direct_absorption_at_589_nm_per_μm": 0, "efficiency_of_an_ideal_solar_cell_0.5_μm_thick_by_direct_absorption_percent": 0.5}, "ground_state": {"method": "r²SCAN", "program": "dft", "energy_above_hull_meV_per_atom": 73, "magnetic_order": "none"}, "notes_on_the_results": {"notes": ["Every transition is moved up by 0.68 eV, which makes the least direct gap 3.42 eV, as in HSE06. The band gap in HSE06 is 2.41 eV, and without phonons nothing is absorbed between the two.", "The transition across r²SCAN's least direct gap, at Γ, is weak: its Kane energy 2|p|²/m is 0.68 eV, as a mean over polarisations (1.0 across c and 0.00 along c). That is summed over the 2 transitions within about 0.03 eV of the lowest. The first transition at that point whose mean Kane energy is 1 eV or more lies 0.73 eV higher.", "Some polarisation reaches 1 per μm at 3.67 eV, and at 3.76 eV all of them do, a spread of 0.09 eV. By axis, it is first reached at 3.76 eV across c and 3.67 eV along c.", "Up to 10 eV, the mean ε₂, smoothed by 0.1 eV, has peaks of 13 at 5.9 eV and 7.6 at 7.6 eV.", "The mean index rises by 0.0949 from 656 to 486 nm, for an Abbe number of 16.8, which doesn't count, since with phonons the crystal would absorb some of that light across its indirect gap.", "Sunlight (AM1.5G) offers 7.4 mA/cm² above the band gap of 2.41 eV, of which a film 500 nm thick on a mirror, with no reflection at its front, absorbs 0.3 by direct transitions. With only the radiative loss of a perfect absorber with that gap, a film's efficiency would be 0.5%. With so indirect a gap a real film also absorbs with a phonon's help, as silicon does, and could be far more efficient.", "Spin–orbit coupling, which is left out, narrows the least direct gap by 0.22 eV, and may move the onsets by as much.", "The remaining notes are on the crystal's structure and ground state.", "Spin–orbit coupling narrows the gap in r²SCAN little, if at all. In our tests on such compounds of Pb, Bi or Po, that gap was typically 20 to 30% narrower than HSE06's, which may itself be too wide."]}, "run_times": {"this_property": ["HSE06 single point with band energies (5 atoms, 108 k-points, bands at 3 k-points): 9 s on 16 vCPUs (AMD EPYC).", "r²SCAN single point with independent-particle optics (5 atoms, 192 k-points, 48-point k-mesh for the optics, 41 bands, k·p interpolation between the k-points): 14 s on 4 vCPUs (AMD EPYC).", "r²SCAN single point with independent-particle optics (5 atoms, 192 k-points, 1 k-point for the optics, 10 empty bands): 7 s on 4 vCPUs (AMD EPYC).", "Together these used 3.8 vCPU-minutes."]}}